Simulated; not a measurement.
{"formula": "SrCaZnSb2", "space_group": "Cmc2_1", "property": "Raman spectrum", "method": {"name": "harmonic modes at Γ, from force constants by displacements in r²SCAN+rVV10, and Born charges and Raman tensors by perturbation theory in r²SCAN, with Placzek's formula for a powder's areas at 532 nm and 300 K, off resonance", "program": "The DFT code, with our own scripts for the modes, their symmetries and their areas", "known_error": "In our tests on 40 insulators, half of 110 measured Raman lines were met within 1.4%, and nine in ten within 7%."}, "notes": ["Strongest means of largest area. Widths aren't calculated, and a narrow line may stand taller.", "Only a few kinds of bond are examined in naming a mode's motion, so it may also stretch others.", "Polar modes are given at their transverse frequencies, with only the Raman area that is scattered within about 15 cm⁻¹ of those. Their longitudinal and oblique waves scatter at other frequencies, and are left out of the lines, the total and the shares.", "Stability away from Γ wasn't calculated.", "The values leave out spin–orbit coupling.", "The remaining notes are on the crystal's structure and ground state.", "With spin–orbit coupling a gap in r²SCAN+rVV10 is usually too narrow, so it needn't be nearer the real one than the gap without."], "caution": "Some of these results are doubtful; see the notes after them.", "structure": {"cell": {"a": 4.585, "b": 17.621, "c": 7.234}, "sites": [["Sr", "4a", 0, 0.202, 0], ["Ca", "4a", 0, 0.0168, 0.282], ["Zn", "4a", 0, 0.41, 0.1233], ["Sb", "4a", 0, 0.1629, 0.5261], ["Sb", "4a", 0, 0.4365, 0.5027]], "relaxed_in": "r²SCAN+rVV10", "starting_structure": "a calculated one from the Open Quantum Materials Database"}, "values": {"lines_allowed_by_symmetry": 27, "strongest_line_cm-1": null, "strongest_line_percent_of_area": null, "strongest_line_efficiency_1e-9_per_cm_per_sr": null, "total_efficiency_1e-9_per_cm_per_sr": null, "lines": [{"frequency_cm-1": 55, "symmetry": "A1", "area_percent_of_strongest": null, "kinetic_energy_and_motion": "Sr 67%, Zn 17%"}, {"frequency_cm-1": 64, "symmetry": "A1", "area_percent_of_strongest": null, "kinetic_energy_and_motion": "Sb 49%, Zn 26%, Sr 25%"}, {"frequency_cm-1": 65, "symmetry": "A2", "area_percent_of_strongest": null, "kinetic_energy_and_motion": "Sb 53%, Sr 26%, Zn 21%"}, {"frequency_cm-1": 66, "symmetry": "B2", "area_percent_of_strongest": null, "kinetic_energy_and_motion": "Sb 69%, Sr 22%"}, {"frequency_cm-1": 78, "symmetry": "A1", "area_percent_of_strongest": null, "kinetic_energy_and_motion": "Sb 73%"}, {"frequency_cm-1": 83, "symmetry": "B2", "area_percent_of_strongest": null, "kinetic_energy_and_motion": "Sr 58%, Zn 26%, Sb 16%"}, {"frequency_cm-1": 91, "symmetry": "B1", "area_percent_of_strongest": null, "kinetic_energy_and_motion": "Sb 79%"}, {"frequency_cm-1": 95, "symmetry": "A2", "area_percent_of_strongest": null, "kinetic_energy_and_motion": "Sr 45%, Sb 38%, Zn 16%"}, {"frequency_cm-1": 97, "symmetry": "B2", "area_percent_of_strongest": null, "kinetic_energy_and_motion": "Zn 47%, Sb 30%, Sr 19%"}, {"frequency_cm-1": 102, "symmetry": "B1", "area_percent_of_strongest": null, "kinetic_energy_and_motion": "Sr 71%, Zn 20%"}, {"frequency_cm-1": 105, "symmetry": "A1", "area_percent_of_strongest": null, "kinetic_energy_and_motion": "Zn 42%, Sb 36%; stretches Zn–Sb"}, {"frequency_cm-1": 118, "symmetry": "A1", "area_percent_of_strongest": null, "kinetic_energy_and_motion": "Sb 64%, Sr 23%"}, {"frequency_cm-1": 120, "symmetry": "B2", "area_percent_of_strongest": null, "kinetic_energy_and_motion": "Sb 87%"}, {"frequency_cm-1": 128, "symmetry": "A2", "area_percent_of_strongest": null, "kinetic_energy_and_motion": "Sb 71%, Sr 26%"}, {"frequency_cm-1": 132, "symmetry": "B2", "area_percent_of_strongest": null, "kinetic_energy_and_motion": "Sr 54%, Sb 30%"}, {"frequency_cm-1": 133, "symmetry": "A1", "area_percent_of_strongest": null, "kinetic_energy_and_motion": "Sb 43%, Zn 24%, Sr 17%; stretches Zn–Sb"}, {"frequency_cm-1": 135, "symmetry": "B2", "area_percent_of_strongest": null, "kinetic_energy_and_motion": "Sb 72%"}, {"frequency_cm-1": 140, "symmetry": "A1", "area_percent_of_strongest": null, "kinetic_energy_and_motion": "Sr 33%, Zn 27%, Sb 24%"}, {"frequency_cm-1": 157, "symmetry": "B2", "area_percent_of_strongest": null, "kinetic_energy_and_motion": "Zn 71%, Sb 28%; stretches Zn–Sb"}, {"frequency_cm-1": 159, "symmetry": "A2", "area_percent_of_strongest": null, "kinetic_energy_and_motion": "Zn 40%, Sb 32%, Ca 26%; stretches Zn–Sb"}, {"frequency_cm-1": 163, "symmetry": "B1", "area_percent_of_strongest": null, "kinetic_energy_and_motion": "Zn 53%, Sb 40%; stretches Zn–Sb"}, {"frequency_cm-1": 178, "symmetry": "A1", "area_percent_of_strongest": null, "kinetic_energy_and_motion": "Ca 53%, Zn 25%, Sb 22%"}, {"frequency_cm-1": 184, "symmetry": "A2", "area_percent_of_strongest": null, "kinetic_energy_and_motion": "Ca 73%, Zn 20%"}, {"frequency_cm-1": 186, "symmetry": "B2", "area_percent_of_strongest": null, "kinetic_energy_and_motion": "Ca 85%"}, {"frequency_cm-1": 189, "symmetry": "A1", "area_percent_of_strongest": null, "kinetic_energy_and_motion": "Ca 72%, Sb 20%"}, {"frequency_cm-1": 204, "symmetry": "B1", "area_percent_of_strongest": null, "kinetic_energy_and_motion": "Ca 74%, Sb 20%"}, {"frequency_cm-1": 243, "symmetry": "B2", "area_percent_of_strongest": null, "kinetic_energy_and_motion": "Ca 94%"}], "optical_modes_by_where_symmetry_allows_them": {"Raman": "5A2", "Raman and infrared": "9A1 + 4B1 + 9B2"}, "mean_electronic_permittivity": 10.75}, "ground_state": {"method": "r²SCAN+rVV10", "program": "dft", "energy_above_hull_meV_per_atom": 0, "magnetic_order": "none"}, "notes_on_the_results": {"notes": ["In r²SCAN+rVV10 the least direct gap is only 0.69 eV, under our limit of 0.7 eV, below which a response of third order depends strongly on the gap, and may not be converged. So the lines' areas are unsettled, and nothing that rests on them counts as a value.", "By the unsettled areas, the line of largest area, at 78 cm⁻¹ and of symmetry A1, has an efficiency of 2673 × 10⁻⁹ per cm and steradian, and 18% of the area of all the transverse lines. Together, they have 14480 × 10⁻⁹ per cm and steradian.", "The line at 118 cm⁻¹ is 75% as strong as the strongest, so the calculation's error could make them change places.", "In the vibration at 78 cm⁻¹, with the largest move of an atom taken as 0.1 Å, the first-order changes of length include 0.00 to +0.07 Å for Zn–Sb (2.72 to 2.84 Å long, and changing most at 2.84), −0.07 to +0.01 Å for Ca–Sb (3.12 to 3.67 Å long, and changing most at 3.67) and −0.11 to +0.13 Å for Sr–Sb (3.31 to 3.87 Å long, and changing most at 3.50).", "For the three strongest lines by the unsettled areas, the sites with at least 15% of the kinetic energy are: Sb1 (53%) and Sb2 (21%) in the A1 line at 78 cm⁻¹; Sb1 (35%), Sb2 (28%) and Sr (23%) in the A1 line at 118 cm⁻¹; Ca (72%) and Sb2 (16%) in the A1 line at 189 cm⁻¹. An element's sites are numbered in the structure's order.", "With a least direct gap of only 0.69 eV in r²SCAN+rVV10, the Raman strengths are rough, and in our test a gap of 1.2 eV gave ZnO the wrong strongest line. They grow fast as a gap narrows, so any error in the gap shows in them, and a laser of 2.33 eV that is near the real gap, or above it, gives other strengths, by resonance.", "The remaining notes are on the crystal's structure and ground state.", "In r²SCAN+rVV10, a gap as narrow as this crystal's is often half the real one, or less."]}, "run_times": {"this_property": ["r²SCAN+rVV10 finite-difference Γ-point phonons with their ground state (10 atoms, 160 k-points): 2.6 min on 16 vCPUs (AMD EPYC).", "r²SCAN DFPT permittivity and Born charges with their ground state (10 atoms, 160 k-points, 630-point k-mesh for the density and further k-points of its own for the field's response): 1.7 min on 16 vCPUs (AMD EPYC).", "r²SCAN DFPT Raman tensors and χ⁽²⁾ with their ground state (10 atoms, 36 k-points, 972-point k-mesh for the density and further k-points of its own for the field's response): 14 min on 16 vCPUs (AMD EPYC).", "Together these used 4.9 vCPU-hours."]}}